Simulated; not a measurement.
{"molecule": "B(NHMe)3", "what": "The cross section and rate for the ionisation of tris(methylamino)borane by electrons, with its polarisability, in the gas", "formula": "C3H12BN3", "ligands": {"NHMe": "methylamido"}, "about": "Each species is calculated as one molecule in vacuum, in its lowest form found. Molecules are chosen to fill series, and some have never been made.", "series": ["The ions of M(NHMe)3, in the gas", "The ions of BX3, in the gas", "The ions of BH₃₋ₙ(NHMe)ₙ, in the gas", "The ions of BMe₃₋ₙ(NHMe)ₙ, in the gas", "The ions of BCl₃₋ₙ(NHMe)ₙ, in the gas"], "method": {"structure": "The lowest form found of the neutral, a singlet, from starts that the learned potential OrbMol-v2 proposed. It was relaxed in ωB97X-D3(BJ), in PySCF.", "cross_section": "The binary-encounter-Bethe (BEB) model of Kim and Rudd (Phys. Rev. A 50, 3954), a formula with no fitted constant, on the binding and kinetic energies of Hartree–Fock orbitals from PySCF 2.15.1. Those are in def2-TZVP. The level with the largest share (100%) of the orbital that ωB97X-D3(BJ)'s ion lacks is moved to ωB97M-V's vertical ionisation energy, as is any that lies above that, and the others keep Hartree–Fock's energies, which are often too deep. The rates depend strongly on those levels, so they're rougher than the peak. It's the total over all the ions that a collision gives, but leaves out excitation followed by autoionisation. Orbitals of like energies are listed together.", "on_G₀W₀'s_levels": "The same sum, on ωB97X-D3(BJ)'s orbitals in that basis, with their binding energies from PySCF's G₀W₀ (density-fitted, by analytic continuation), and with no level moved. Each estimates a band of the photoelectron spectrum, without spin–orbit coupling, though beyond about 20 eV a real band often breaks up into satellites. Levels that DFT puts deeper than 40 eV only keep DFT's energies, and are marked so. A level's make-up is Löwdin's, in the free atoms' orbitals.", "dipole_and_polarisability": "ωB97M-V without its VV10 term, in PySCF, with all electrons in x2c-TZVPPall and diffuse functions. The polarisability is the electronic part alone, from the dipole in small static fields."}, "checks_against_measurements": ["On 13 measured peak cross sections of main-group molecules (etchants, CO2 and halides of Si, Ga, Ge and Sn), BEB on Hartree–Fock's levels is off by a mean of 1.54 Å² (20.6%), and it misses the limits that were set beforehand (20% in values, 50% in their differences, and 85% of those with the right sign). Its mean signed error is -9.8%, and its largest is 3.71 Å². Its differences between related molecules are 38% off, and 10 of the 11 that are clearly not zero have the right sign. On those 13, BEB on G₀W₀'s levels is off by 22.7%, and misses the limits too. On 7 more (alcohols, oxides of nitrogen and C2H2), which are too few to judge, the two are off by 12.5% and 20.6%, or 16.1% and 19.5% with a rough value for SiMe4.", "The rates, and the cross sections away from the peak, aren't checked.", "On 240 measured photoelectron bands up to 20 eV, of 50 small closed-shell molecules with no metal (matched in order), G₀W₀ is off by a mean of 0.24 eV (1.6%) and at most 1.0 eV, which passes the limit of 3% that was set beforehand. On 58 measured first bands of closed shells, many with heavy atoms, G₀W₀ is off by a mean of 0.15 eV (1.3%) and at most 0.5 eV, which passes the limit of 3% that was set beforehand. Radicals' aren't checked.", "On 16 measured polarisabilities (of hydrides, halides, three metallocenes and OsO4), ωB97M-V is off by a mean of 0.31 Å³ (3.6%), which passes the limit of 6% that was set beforehand, as do its trends. It had no case like this one, so this counts as unchecked."], "vertical_ionisation_energy_eV": {"ωB97M-V": 8.24, "PBE0-D3(BJ)": 7.92, "r²SCAN-D4": 7.68, "B2GP-PLYP-D3(BJ)": 8.16, "CCSD(T)": 8.31}, "Hartree–Fock_orbitals_[binding_eV,kinetic_eV,electrons]": [[9.4, 43.1, 4, "moved to the ionisation energy"], [11.6, 34.7, 2], [13.5, 36.1, 4], [14.5, 28.9, 2], [15.2, 38.3, 4], [15.6, 28.1, 4], [15.7, 37.0, 2], [16.2, 30.0, 2], [18.2, 33.3, 4], [19.1, 38.2, 2], [24.3, 38.3, 6], [31.2, 49.0, 4], [32.4, 46.9, 2], [206.2, 296.5, 2], [305.9, 436.0, 6], [422.2, 601.7, 6]], "BEB_cross_section_Å²": {"10 eV": 0.618, "12 eV": 1.34, "15 eV": 2.66, "20 eV": 6.15, "30 eV": 11.6, "50 eV": 16.4, "70 eV": 17.6, "100 eV": 17.2, "200 eV": 13.8, "500 eV": 8.11, "1000 eV": 4.92}, "its_peak": {"eV": 76, "Å²": 17.6}, "BEB_rate_coefficient_for_Maxwellian_electrons_m³_per_s": {"kT = 2 eV": {"value": 7.1e-16, "with_the_methods'_highest_and_lowest_ionisation_energies": [6.8e-16, 1e-15]}, "kT = 3 eV": {"value": 4.4e-15, "with_the_methods'_highest_and_lowest_ionisation_energies": [4.3e-15, 5.5e-15]}, "kT = 5 eV": {"value": 2.5e-14, "with_the_methods'_highest_and_lowest_ionisation_energies": [2.4e-14, 2.8e-14]}, "kT = 10 eV": {"value": 1.2e-13, "with_the_methods'_highest_and_lowest_ionisation_energies": [1.2e-13, 1.3e-13]}}, "on_G₀W₀'s_levels": {"G₀W₀_levels_[binding_eV,kinetic_eV,electrons,make-up]": [[8.5, 44.4, 4, "85% N 2p"], [10.7, 34.7, 2, "50% N 2p, 20% B 2p"], [12.7, 37.7, 4, "33% H 1s, 30% C 2p"], [13.8, 29.8, 2, "49% C 2p, 38% H 1s"], [14.2, 38.7, 4, "39% C 2p, 36% N 2p"], [14.7, 28.5, 4, "53% C 2p, 29% H 1s"], [14.7, 36.0, 2, "37% C 2p, 36% N 2p"], [15.1, 32.0, 2, "39% C 2p, 32% N 2p"], [16.8, 33.8, 4, "45% N 2p, 24% C 2p"], [17.5, 38.7, 2, "58% N 2p"], [21.7, 39.4, 4, "34% H 1s, 31% C 2s"], [21.9, 39.9, 2, "35% C 2s, 30% H 1s"], [26.8, 49.6, 4, "47% N 2s"], [27.8, 47.4, 2, "50% N 2s"], [185.7, 296.0, 2, "99% B 1s", "DFT's"], [279.9, 435.5, 6, "99% C 1s", "DFT's"], [391.1, 601.3, 6, "100% N 1s", "DFT's"]], "BEB_cross_section_Å²": {"10 eV": 0.486, "12 eV": 1.26, "15 eV": 2.89, "20 eV": 7.01, "30 eV": 13.1, "50 eV": 18.1, "70 eV": 19.2, "100 eV": 18.7, "200 eV": 14.9, "500 eV": 8.72, "1000 eV": 5.28}, "its_peak": {"eV": 74, "Å²": 19.2}, "BEB_rate_coefficient_for_Maxwellian_electrons_m³_per_s": {"kT = 2 eV": 6.7e-16, "kT = 3 eV": 4.5e-15, "kT = 5 eV": 2.7e-14, "kT = 10 eV": 1.3e-13}, "agreement": "Its first level, at 8.48 eV, is 3% above ωB97M-V's vertical ionisation energy. Its peak is 9% above that on Hartree–Fock's levels, and its rate at kT = 3 eV is 3% above theirs."}, "in_ωB97M-V": {"dipole_moment_D": 0.54, "mean_polarisability_Å³": 11.9}, "atoms_in_ωB97X-D3(BJ)_Å": "B 0.000 0.000 0.000; C -1.600 1.965 0.288; N -0.313 1.397 -0.051; H -1.794 1.996 1.378; H -2.413 1.386 -0.181; H -1.682 2.996 -0.091; H 0.430 2.064 -0.154; C 2.358 0.397 -0.885; N 1.295 -0.459 -0.403; H 3.139 -0.196 -1.386; H 1.971 1.111 -1.631; H 2.850 0.982 -0.083; H 1.576 -1.398 -0.184; C -0.803 -2.375 0.466; N -0.994 -0.941 0.421; H -0.325 -2.730 -0.462; H -1.770 -2.894 0.546; H -0.176 -2.709 1.316; H -1.822 -0.610 0.882", "run_times": ["ωB97X-D3(BJ) relaxations of a neutral species, with its vibrations, and its single points in four functionals and with spin–orbit coupling, and its ions at that structure, its Hartree–Fock orbitals and its dipole in small fields, in PySCF (19 atoms): 554 s on 8 vCPUs (Intel Xeon).", "ωB97X-D3(BJ) single points of a neutral and its cation, with the neutral's Hartree–Fock orbitals and G0W0 levels, in PySCF (19 atoms): 72 s on 8 vCPUs (Intel Xeon)."]}